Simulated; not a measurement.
{"formula": "C3H6N2O2S", "space_group": "P2_1/c", "property": "refractive index and optical absorption", "method": {"name": "r²SCAN+rVV10 by independent particles, moved to HSE06's gap, without excitons, local fields, phonons or spin–orbit coupling", "program": "dft", "known_error": "In our tests on three crystals of molecules or rare-gas atoms the refractive index was 6 to 9% too high, partly because their relaxed cells are denser than the measured ones."}, "notes": ["Local fields, which are strong in a molecule or a molecular ion, would lower the index most along its bonds, and can halve the birefringence, though they hardly changed a carbonate's.", "The onsets rest on HSE06's gap, which is too narrow in such crystals, and leave out excitons, which lower a real edge and so take back much of that error, or reverse it. In our two tests, that gap lay 0.3 and 0.4 eV above the measured edge of absorption.", "Coordinates of k are in the reciprocal axes of the conventional cell.", "The remaining notes are on the crystal's structure and ground state.", "In a crystal of molecules, the gap in r²SCAN+rVV10 was typically 35 to 45% narrower than by G₀W₀ in our tests."], "values": {"refractive_index_at_long_wavelengths": 1.73, "electronic_permittivity": 3.01, "refractive_index_at_589_nm": 1.76, "refractive_index_at_589_nm_by_polarisation": {"at 65° from c": 1.53, "along b": 1.84, "at 18° from a": 1.9}, "birefringence_at_long_wavelengths": 0.332, "birefringence_at_589_nm": 0.365, "abbe_number": 34, "onset_of_direct_absorption_at_1_per_μm_eV": 5.24, "onset_above_band_gap_eV": 0.04, "onset_of_direct_absorption_at_10_per_μm_eV": 5.3, "direct_absorption_at_589_nm_per_μm": 0, "efficiency_of_an_ideal_solar_cell_0.5_μm_thick_by_direct_absorption_percent": 0.0}, "structure": {"cell": {"a": 10.651, "b": 5.103, "c": 13.997, "beta": 136.24}, "sites": [["C", "4e", 0.0855, 0.1196, 0.213], ["C", "4e", 0.2479, 0.1888, 0.6434], ["C", "4e", 0.3839, 0.0022, 0.57], ["H", "4e", -0.0168, 0.0248, 0.1125], ["H", "4e", 0.0284, 0.1679, 0.2512], ["H", "4e", 0.2038, -0.0058, 0.2871], ["H", "4e", 0.2893, 0.6989, 0.1324], ["H", "4e", 0.3906, 0.0931, 0.0693], ["H", "4e", 0.4749, 0.2379, 0.5157], ["O", "4e", 0.2569, 0.0788, 0.1275], ["O", "4e", 0.4135, 0.7087, 0.0451], ["N", "4e", 0.3094, -0.0115, 0.621], ["N", "4e", 0.4187, 0.2355, 0.5514], ["S", "4e", 0.1513, 0.0724, 0.6978]], "relaxed_in": "r²SCAN+rVV10", "starting_structure": "a calculated one from the Materials Project"}, "ground_state": {"method": "r²SCAN+rVV10", "program": "dft", "energy_above_hull_meV_per_atom": 96, "magnetic_order": "none"}, "notes_on_the_results": {"notes": ["Every transition is moved up by 0.93 eV, which makes the least direct gap 5.24 eV, as in HSE06. The band gap in HSE06 is 5.20 eV, and without phonons nothing is absorbed between the two.", "The transition across r²SCAN+rVV10's least direct gap, at a point near k = (0.25, 0, 0.14), is weak: its Kane energy 2|p|²/m is 0.90 eV, as a mean over polarisations. The first transition at that point whose mean Kane energy is 1 eV or more lies 0.23 eV higher. But absorption is strong just above that gap, so the transition across the least direct gap doesn't describe the edge.", "Some polarisation reaches 1 per μm at 5.24 eV, and at 5.42 eV all of them do, a spread of 0.18 eV. The first polarisation lies at 11° from a and the last at 59° from c, 89° apart.", "Up to 12 eV, the mean ε₂, smoothed by 0.1 eV, has peaks of 3.1 at 5.7 eV, 2.4 at 7.1 eV, 3.8 at 9.6 eV and 2.1 at 10.8 eV."]}, "run_times": {"this_property": ["HSE06 single point with band energies (56 atoms, 12 k-points, bands at 6 k-points): 35 s on 16 vCPUs (Intel Xeon).", "r²SCAN+rVV10 single point with independent-particle optics (56 atoms, 36 k-points, 18-point k-mesh for the optics, 223 bands, k·p interpolation between the k-points): 32 s on 16 vCPUs (Intel Xeon).", "r²SCAN+rVV10 single point with independent-particle optics (56 atoms, 36 k-points, 1 k-point for the optics, 83 empty bands): 23 s on 16 vCPUs (Intel Xeon).", "Together these used 24 vCPU-minutes."]}}